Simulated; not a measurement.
{"formula": "ZrIr3", "space_group": "Pm-3m", "property": "optical response and colour of a metal", "method": {"name": "r²SCAN", "program": "dft", "known_error": "In our tests on 21 metals, its reflectance near 633 nm missed the measured one by 4 percentage points in the median, but by 19 to 28 in copper, TiN and AuAl₂, and in an earlier test by 38 in VN."}, "notes": ["The spectrum is that of independent particles, without local fields or spin–orbit coupling. The free electrons' damping isn't calculated, but taken as 0.1 eV. The transitions between bands are smeared by 0.1 eV, and their lifetimes, which would smooth peaks and dips, are left out.", "A reflectance is a flat surface's at normal incidence, and the colour is that of its mirror reflection in daylight. They and ε are means over polarisations. The film is free-standing and has that mean ε, and the sunlight is AM1.5G. The sphere is far smaller than the wavelength, and a value for a range is a mean over photon energy. The dip is the lowest clear local minimum from 390 to 750 nm, and its place is only rough.", "The lowest plasmon is taken as the first energy at which ε₁ rises through zero with an ε₂ under 2, or under 5 if that zero is sharp. The strongest peak of energy loss can lie far higher. Over 8 eV ε₁ often grazes zero, so the plasmon can be many eV wide, and another zero could have counted. Its energy hasn't been tested against measurement."], "structure": {"cell": {"a": 3.955}, "sites": [["Zr", "1a", 0, 0, 0], ["Ir", "3c", 0, 0.5, 0.5]], "relaxed_in": "r²SCAN", "starting_structure": "a measured one from the Crystallography Open Database"}, "values": {"unscreened_plasma_energy_of_free_electrons_eV": 6.25, "lowest_plasmon_eV": 13.76, "interband_onset_eV": null, "reflectance_percent": {"450 nm": 54, "550 nm": 47, "633 nm": 53, "650 nm": 53}, "permittivity_at_633_nm": {"ε1": 2.6, "ε2": 22}, "dip_in_reflectance": {"wavelength_nm": 530, "reflectance_percent": 47}, "interband_ε2": {"0.5 eV": 35, "0.75 eV": 38, "1 eV": 33, "1.25 eV": 44, "1.5 eV": 24, "2 eV": 21, "3 eV": 25, "5 eV": 14}, "colour_CIELAB": {"L*": 75, "a*": 6, "b*": -4, "C*": 7}, "sunlight_absorbed_by_an_opaque_piece_percent": 40, "daylight_through_a_10_nm_film_percent": 23, "absorption_of_a_small_sphere_in_water_um2_per_um3": {"400 to 700 nm": 9.7, "700 to 1350 nm": 4.9}, "mean_interband_ε2_from_800_to_2500_nm": 37}, "ground_state": {"method": "r²SCAN", "program": "dft", "energy_above_hull_meV_per_atom": 0, "magnetic_order": "none"}, "notes_on_the_results": {"notes": ["The mean ε₁ first rises through zero at 1.02 eV, but with an ε₂ of 39 that is too damped to count as a plasmon. The lowest zero that is sharp, or has little loss, is the plasmon at 13.76 eV.", "Up to 8 eV, the mean ε₂ of the transitions between bands has local peaks of 45 at 0.6 eV, 49 at 1.2 eV, 27 at 2.8 eV and 43 at 3.8 eV. It is already over 1 at 0.3 eV, the lowest energy that is looked at, so no onset is given. A clear window, in which it stays under 1 just above the plasmon, is looked for only where the plasmon lies under 5 eV.", "Between 0.5 and 5 eV, a small sphere of it in water absorbs with its most prominent peak at 3.24 eV, where its cross-section for each volume is 15 μm² per μm³ and ε is 5.1 + 20i. By 5 eV that cross-section has risen further, to 34. The sphere's plasmon needs ε₁ near −3.5 and a small ε₂."]}, "run_times": {"this_property": ["r²SCAN single point with independent-particle optics (4 atoms, 11×11×11 k-mesh, 40 empty bands): 63 s on 4 vCPUs (AMD EPYC)."]}}